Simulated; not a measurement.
{"formula": "SrCrO3", "space_group": "P4/mmm", "property": "vacancy", "of": {"defect": "O vacancy", "site": ["O", "1c", 0.5, 0.5, 0], "charge": 0}, "method": {"name": "r²SCAN+U (U = 1 eV on Cr) supercell, relaxed in a fixed cell", "program": "dft", "known_error": ""}, "notes": ["It is in an antiferromagnetic supercell of 80 atoms that repeats every 10.7 Å.", "The crystal is a metal, so the vacancy's electrons weren't started on chosen atoms, where a U might hold them.", "With a U, the energy of elemental O has a shift that is fitted to measured formation enthalpies.", "In the compound the chemical potential of O is at most its element's, and wherever it is lower, the vacancy costs less by as much.", "An element's sites are numbered in the order in which the structure lists them.", "The remaining notes are on the crystal's structure and ground state.", "r²SCAN+U can choose the wrong magnetic order, or give one to a crystal that really has none.", "With a U, an order of the d orbitals can distort a crystal far more than it really does."], "caution": "Some of these results are doubtful; see the notes after them.", "structure": {"cell": {"a": 3.783, "c": 3.892}, "sites": [["Sr", "1a", 0, 0, 0], ["Cr", "1d", 0.5, 0.5, 0.5], ["O", "1c", 0.5, 0.5, 0], ["O", "2e", 0, 0.5, 0.5]], "relaxed_in": "r²SCAN+U (U = 1 eV on Cr)", "starting_structure": "a calculated one from the Materials Project"}, "values": {"formation_energy_with_its_atom_put_in_its_element_eV": 1.41, "the_same_with_no_atom_moved_eV": 3.65, "element_as": "O₂'s fitted energy", "change_of_net_moment_muB": 0.0}, "ground_state": {"method": "r²SCAN+U", "program": "dft", "energy_above_hull_meV_per_atom": 46, "magnetic_order": "antiferromagnetic"}, "notes_on_the_results": {"notes": ["Another defect let the crystal relax to a form that is 9 meV per atom lower, so the crystal may be unstable, though in a metal so small a gain may come from the sampling of k-points.", "Of the sites that DFT relaxed, the cheapest is O1.", "Relaxing moves the nearest atoms: 2 Cr by 0.22 Å outwards.", "The vacancy is set against the supercell relaxed without it, which lies 0.17 eV under the undistorted crystal. A learned potential (PET-OMat) gave DFT its first guesses. It also pushed the atoms around this vacancy to look for other minima, and the lowest that it reached in that way led DFT to the form that counts. Such a search can miss a still lower one. Also relaxed: O1 from its first guess, 0.42 eV higher (its largest move is O's 0.16 Å); O2, 0.53 eV higher (its largest move is O's 0.25 Å). That comparison is only on the relaxation's coarser k-points.", "The remaining notes are on the crystal's structure and ground state.", "The crystal's relaxation began in space group Pm-3m with 5 atoms in the primitive cell, and didn't keep that symmetry.", "Another structure of this formula, one built by analogy with a form of SrMoO₃, in space group P4/mmm too but with its atoms arranged differently, lies 14 meV per atom below the crystal.", "The Cr ions lie on a symmetry axis and, by a rough count from the net moment, may have their d level partly filled. Uniform strains that split it led to no clearly lower state, but no run started from a Jahn–Teller distortion that alternates from ion to ion. So r²SCAN+U could have missed a gap that needs such a distortion, or an order of the orbitals or charges.", "The crystal comes out as a metal with its U, which suits insulators: a U favours moments, and an order of charges or orbitals that would open a gap can be missed."]}, "run_times": {"this_property": ["The learned potential PET-OMat, relaxations of a supercell with a vacancy (79 atoms, 2 defect positions): 66 s on 16 vCPUs (AMD EPYC).", "r²SCAN+U relaxation in a fixed cell, 4 runs (16 k-points, spin-polarised): from 2.0 min (79 atoms, 6 steps) to 4.7 min (79 atoms, 17 steps) on 16 vCPUs (Intel Xeon), summing to 14 min.", "r²SCAN+U single point, 5 runs (spin-polarised): from 16 s (10 atoms, 1,600 k-points) to 15 min (80 atoms, 200 k-points) on 16 vCPUs (Intel Xeon), summing to 31 min.", "r²SCAN+U single point (10 atoms, 128 k-points, spin-polarised): 13 s on 4 vCPUs (Intel Xeon).", "Together these used 12 vCPU-hours.", "Its runs, timed or not, include those on the perfect crystal, but not any shared ones behind its element's energy."]}}